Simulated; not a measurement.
{"formula": "Ru7IrO16", "space_group": "Immm", "property": "magnetic moments under pressure", "method": {"name": "r²SCAN, from cells of slightly less and more volume with the shape and atoms relaxed, at 0 K", "program": "dft", "known_error": "In our tests of r²SCAN on three strongly magnetic metals, the net moment's fall with pressure was within 12% of the measured one in two of them, but three times too small in YFe₂, and in 29 crystals whose d ln m/d ln V was 1 or more, another meta-GGA found no magnetic order in half, and typically differed by a factor of two in the rest."}, "notes": ["The values leave out spin–orbit coupling.", "The remaining notes are on the crystal's structure and ground state.", "Without a U, r²SCAN can turn an insulating oxide or halide with moments into a metal.", "The magnetic orders were compared without spin–orbit coupling, which is strong on Ru, and can change which is lowest.", "r²SCAN can give a metal moments that are too large, or that the real one lacks, and can choose the wrong order."], "structure": {"cell": {"a": 6.351, "b": 6.353, "c": 12.48}, "sites": [["Ru", "2a", 0, 0, 0], ["Ru", "4i", 0, 0, 0.2495], ["Ru", "4j", 0.5, 0, 0.1246], ["Ru", "4j", 0.5, 0, 0.3746], ["Ir", "2c", 0.5, 0.5, 0], ["O", "4e", 0.3042, 0, 0], ["O", "4f", 0.1944, 0.5, 0], ["O", "8l", 0, 0.1956, 0.1251], ["O", "8l", 0, 0.1943, 0.3746], ["O", "8m", 0.3055, 0, 0.2497]], "relaxed_in": "r²SCAN", "starting_structure": "an ordered model of a disordered alloy, made by putting other elements into a structure from the Materials Project or the Crystallography Open Database and relaxing it with the learned potential PET-OMat"}, "values": {"log_moment_slope_with_log_volume": 4.39, "hydrostatic_bulk_modulus_GPa": 261}, "ground_state": {"method": "r²SCAN", "program": "dft", "energy_above_hull_meV_per_atom": 0, "magnetic_order": "ferrimagnetic"}, "notes_on_the_results": {"notes": ["With 2% less and more volume (steps of 0.02 in ln V), and the shape and atoms relaxed, in the same magnetic order, the pressure changes by +5.45 and −4.99 GPa, which is a bulk modulus of 261 GPa. Each 1% of volume changes a by 0.40%, b by 0.41% and c by 0.19%.", "The integral of the spin density's size, which is 0.32 μB per atom, changes by −9.31% when squeezed and by +8.25% when stretched, so d ln m/d ln V is 4.39. The net moment changes by −0.131 and +0.059 μB per formula unit."]}, "run_times": {"this_property": ["r²SCAN relaxation in a fixed cell, 6 runs (24 atoms, 360 k-points, spin-polarised): from 42 s (2 steps) to 4.5 min (4 steps) on 16 vCPUs (AMD EPYC), summing to 9.3 min."]}}